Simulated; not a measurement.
{"formula": "KVBr4", "space_group": "P-1", "property": "relaxed structure and formation energy", "method": {"name": "r²SCAN+U+rVV10 (U = 1 eV on V)", "program": "dft", "known_error": "On oxides and halides with a U in our tests, it missed measured formation enthalpies by 0.03 eV per atom and volumes by 2% on average. Its competing phases and elements may have used any of our builds. Put on one zero, their energies agreed within 0.13 meV per atom in nine of ten, but about one magnetic run in fifty ended in another state."}, "notes": ["A learned potential took the relaxation's first steps, and DFT finished it. No distortion of lower symmetry was looked for, except any that an order of spins or orbitals brings, so the crystal may be unstable against one.", "The hull is built from a list of measured and predicted phases of these elements, in the same method. Most of those were relaxed by a learned potential and then loosely by DFT, which in a few left the potential's cell as it was.", "The energies of the metals with a U, and of O₂, F₂ and Cl₂, each have a shift that is fitted to measured formation enthalpies.", "A label such as Br1 counts that element's sites, in the structure's order.", "The formation energy is relative to bcc K, V's fitted energy and solid Br₂.", "Our list of phases has no other structure of this formula, so none was compared.", "In our tests on five chlorides and bromides, the gap in r²SCAN with a U was up to 1.5 eV too narrow.", "r²SCAN+U+rVV10 can choose the wrong magnetic order, or give one to a crystal that really has none.", "With a U, an order of the d orbitals can distort a crystal far more than it really does."], "caution": "Some of these results are doubtful; see the notes after them.", "values": {"formation_energy_eV_per_atom": -1.314, "energy_above_hull_meV_per_atom": 51, "band_gap_eV": 1.13, "gap_is_direct": false, "least_direct_gap_eV": 1.34, "density_g_per_cm3": 3.79, "volume_Å3_per_atom": 29.88, "magnetic_order": "ferromagnetic", "kind_of_order_is_decided_in_this_method": false, "net_moment_μB_per_formula_unit": 2.0, "dimensions_of_bonding": 2, "is_polar": false, "nearest_neighbours_Å": {"V–Br": 2.51, "K–Br": 3.24}, "neighbours": {"K": "6 Br (2 at 3.24, 2 at 3.25 and 2 at 3.26 Å)", "V": "6 Br (2 at 2.51, 2 at 2.57 and 2 at 2.63 Å) [VBr₆ octahedron, angles 84 to 96°]", "Br1": "2 V at 2.57 and 2.63 Å (96° apart) and 1 K at 3.24 Å", "Br2": "1 V at 2.51 Å and 2 K at 3.25 and 3.26 Å"}, "shortest_distances_of_other_pairs_Å": {"K–K": 3.88, "V–V": 3.88}, "lowest_mixture_of_other_formulas": [{"formula": "K3V2Br9", "space_group": "P6_3/m", "share_of_atoms": 0.778, "formation_energy_eV_per_atom": -1.456, "structure_is_by_analogy": true}, {"formula": "VBr3", "space_group": "P-1", "share_of_atoms": 0.222, "formation_energy_eV_per_atom": -1.048, "structure_is_by_analogy": true}], "energy_above_that_mixture_meV_per_atom": 51}, "structure": {"cell": {"a": 3.877, "b": 6.351, "c": 8.033, "alpha": 107.75, "beta": 90.2, "gamma": 106.91}, "sites": [["K", "1a", 0, 0, 0], ["V", "1f", 0.5, 0, 0.5], ["Br", "2i", 0.1221, 0.2369, 0.4234], ["Br", "2i", 0.3665, 0.7245, 0.192]], "relaxed_in": "r²SCAN+U+rVV10 (U = 1 eV on V)", "before_relaxation": {"source": "a calculated one from the Alexandria database", "space_group": "C2/m", "cell": {"a": 13.212, "b": 3.926, "c": 8.14, "beta": 108.32}, "sites": [["K", "2a", 0, 0, 0], ["V", "2d", 0, 0.5, 0.5], ["Br", "4i", 0.111, 0, 0.4294], ["Br", "4i", 0.3763, 0, 0.1951]]}}, "notes_on_the_results": {"notes": ["Another state ties with parallel spins, which are shown by convention.", "The crystal's relaxation began in space group C2/m with 6 atoms in the primitive cell, and didn't keep that symmetry.", "Through its 6 Br, V shares edges with 2 V. That count leaves out K.", "The strongest bonds, judged by their lengths, form layers, and the shortest contact between those is Br–Br at 3.59 Å.", "The magnetic order is undecided, since the lowest states are too close to rank with confidence.", "The gap depends on the order: in r²SCAN+U+rVV10 and on the same k-points, another state, with opposed spins and no net moment, has a gap that is 0.08 eV wider.", "Occupations of the d shells' natural orbitals, out of 1 for each spin, with U = 1 eV on V: V, majority 0.99 × 2, 0.39, 0.25, 0.17 and minority 0.25, 0.20, 0.09, 0.06, 0.04.", "The electrons with a U may settle in several states, and this is the lowest that a search found in this cell. The orbitals with a U have less symmetry than the starting structure, and the atoms were free to follow.", "The band gap is indirect, from a point near k = (0.02, −0.2, 0.56) to a point near k = (0.39, −0.51, 0.61). Both edges of the gap belong to the majority spin. The least direct gap within one spin lies at a point near k = (0.05, −0.23, 0.57). Here k is in the reciprocal axes of the conventional cell."]}, "run_times": {"relaxation_and_ground_state": ["The learned potential PET-OMat, first guess at the structure, which DFT may not use (6 atoms): 7 s on 4 vCPUs (AMD EPYC).", "r²SCAN+U+rVV10 single point, 12 runs (6 atoms): from 10 s (36 k-points, spin-polarised, light settings) to 27 s (160 k-points, spin-polarised, light settings) on 4 vCPUs (Intel Xeon), summing to 4.0 min.", "r²SCAN+U+rVV10 single point, 15 runs (spin-polarised, light settings): from 9 s (12 atoms, 32 k-points) to 30 s (24 atoms, 16 k-points) on 16 vCPUs (Intel Xeon), summing to 4.0 min.", "r²SCAN+U+rVV10 search for the lowest filling of the orbitals, 3 runs (6 atoms, spin-polarised, light settings): from 24 s (18 k-points) to 2.0 min (16 k-points) on 4 vCPUs (Intel Xeon), summing to 3.4 min.", "r²SCAN+U+rVV10 relaxation, 5 runs (spin-polarised): from 19 s (6 atoms, 64 k-points, 3 steps) to 36 s (12 atoms, 120 k-points, 2 steps) on 16 vCPUs (Intel Xeon), summing to 2.1 min.", "r²SCAN+U+rVV10 single point with band energies, 3 runs (6 atoms, 240 k-points, spin-polarised): from 14 s (bands at 53 k-points) to 29 s (bands at 45 k-points) on 16 vCPUs (Intel Xeon), summing to 63 s.", "Together these used 2.4 vCPU-hours."]}}